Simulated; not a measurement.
{"formula": "Ba3Ag2Zn3", "space_group": "Cmcm", "property": "plasma frequency and Fermi velocity", "method": {"name": "r²SCAN", "program": "The DFT code and BoltzTraP2 26.3.1", "known_error": "In our tests on 28 metals, its plasma frequencies missed the measured ones by 13% in the median and were mostly too high, most of all in the magnets Fe and FeSn, at 1.7 and 2.6 times the measured."}, "notes": ["BoltzTraP2 interpolated the bands from 1396 irreducible k-points. The sums over the Fermi surface are at 300 K, without spin–orbit coupling. The plasma frequency is Drude's, unscreened. All electrons are taken to have one mean free path λ, which isn't calculated. Correlations that make electrons heavier are left out."], "structure": {"cell": {"a": 4.724, "b": 12.067, "c": 17.293}, "sites": [["Ba", "4c", 0, 0.0722, 0.25], ["Ba", "8f", 0, 0.3603, 0.0929], ["Ag", "8f", 0, 0.35, 0.6134], ["Zn", "4c", 0, 0.7745, 0.25], ["Zn", "8f", 0, 0.076, 0.0522]], "relaxed_in": "r²SCAN", "starting_structure": "a calculated one from the Alexandria database"}, "values": {"plasma_frequency_eV": 2.51, "rms_fermi_velocity_1e5_m_per_s": 3.11, "resistivity_times_mean_free_path_1e-16_ohm_m2": 27.5, "lowest_plasma_frequency_eV": 1.93, "highest_plasma_frequency_eV": 3.03, "resistivity_times_mean_free_path_along_best_axis_1e-16_ohm_m2": 20.6, "resistivity_times_mean_free_path_along_worst_axis_1e-16_ohm_m2": 38.8}, "ground_state": {"method": "r²SCAN", "program": "dft", "energy_above_hull_meV_per_atom": 33, "magnetic_order": "none"}, "notes_on_the_results": {"notes": ["The plasma frequency is 3.03 eV along a, 2.44 along c and 1.93 along b, with a root mean square of 2.51. On their own k-mesh, these sums have 0.77 states per eV and atom at the Fermi level.", "The resistivity times λ is 20.6 × 10⁻¹⁶ Ω m² along a, 28.8 along c and 38.8 along b, with a harmonic mean of 27.5."]}, "run_times": {"this_property": ["r²SCAN single point with band energies, 10 runs (16 atoms, 120 k-points): from 17 s (bands at 42 k-points) to 66 s (bands at 698 k-points) on 16 vCPUs, summing to 7.5 min.", "BoltzTraP2, band interpolation and Boltzmann transport, 5 runs (16 atoms, 11 bands): from 3 s (42 irreducible k-points) to 13 s (1,396 irreducible k-points) on 4 vCPUs (AMD EPYC), summing to 27 s.", "Together these used 2.0 vCPU-hours."]}}